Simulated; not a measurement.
{"formula": "Y4PTe3", "space_group": "I4/mmm", "property": "electric field gradients and quadrupole couplings", "method": {"name": "r²SCAN+rVV10", "program": "dft", "known_error": "In our tests on 74 crystals, 83 quadrupole couplings of various elements lay typically 10% from the measured ones, and within 25% four times in five, though small ones can be far off."}, "notes": ["The gradients are for atoms at rest. Vzz is the tensor's principal value of largest size. A site's number counts its element's sites in the structure's order.", "Spin–orbit coupling is left out, which can move the gradients at and beside Te. In our tests it moved some heavy elements' by next to nothing, and Bi's in Bi₂Se₃ by over half."], "caution": "Some of these results are doubtful; see the notes after them.", "structure": {"cell": {"a": 6.017, "c": 12.168}, "sites": [["Y", "4c", 0, 0.5, 0], ["Y", "4e", 0, 0, 0.2215], ["P", "2a", 0, 0, 0], ["Te", "2b", 0, 0, 0.5], ["Te", "4d", 0, 0.5, 0.25]], "relaxed_in": "r²SCAN+rVV10", "starting_structure": "a calculated one from the Alexandria database"}, "values": {"sites": {"Y1": {"Vzz_1e21_V_per_m2": -2.37, "asymmetry": 0.2}, "Y2": {"Vzz_1e21_V_per_m2": -1.76, "asymmetry": 0.0}, "P": {"Vzz_1e21_V_per_m2": -4.13, "asymmetry": 0.0, "Vzz_axis": "along c (towards a neighbouring Y)"}, "Te1": {"Vzz_1e21_V_per_m2": 9.32, "asymmetry": 0.0}, "Te2": {"Vzz_1e21_V_per_m2": -0.04, "asymmetry": 0.0}}}, "ground_state": {"method": "r²SCAN+rVV10", "program": "dft", "energy_above_hull_meV_per_atom": 79, "magnetic_order": "none"}, "notes_on_the_results": {"notes": ["By Löwdin's projections, P's p orbital along the axis of Vzz holds 1.39 electrons, and the two across it 1.34 each on average. These counts move charge from anions to cations, so they compare only between sites with like neighbours, and to about 0.03 electron. In our tests an imbalance of under 0.2 electron followed the gradient poorly.", "At Y1, Y2, Te1 and Te2, a coarser mesh of k-points may change the gradient by up to a quarter, or by 0.04 × 10²¹ V/m² where it is small."]}, "run_times": {"this_property": ["r²SCAN+rVV10 single point with electric field gradients, 2 runs (8 atoms): 7 s (864 k-points) and 8 s (2,025 k-points) on 16 vCPUs (AMD EPYC).", "r²SCAN+rVV10 single point (8 atoms, 392 k-points): 22 s on 4 vCPUs (AMD EPYC).", "Together these used 5.5 vCPU-minutes."]}}